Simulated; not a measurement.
{"formula": "Cd4GeS6", "space_group": "Cc", "property": "band gap", "method": {"name": "HSE06, without phonons or spin–orbit coupling, but for the values that name the coupling", "program": "dft", "known_error": "In our tests on 150 semiconductors to which it gave 1 to 4 eV, HSE06 missed the measured gap by 0.3 eV on average, and was up to about 1 eV too narrow in ionic ones."}, "structure": {"cell": {"a": 12.467, "b": 7.164, "c": 12.503, "beta": 110.17}, "sites": [["Cd", "4a", 0, 0.0803, 0], ["Cd", "4a", 0.1339, 0.3005, 0.3445], ["Cd", "4a", 0.3177, 0.3871, 0.6916], ["Cd", "4a", 0.3448, 0.1065, 0.0029], ["Ge", "4a", 0.068, 0.229, 0.7542], ["S", "4a", 0.1139, 0.4796, 0.6752], ["S", "4a", 0.1413, 0.0199, 0.2041], ["S", "4a", 0.1431, 0.273, 0.9399], ["S", "4a", 0.3228, 0.2454, 0.5067], ["S", "4a", 0.381, 0.2635, 0.1994], ["S", "4a", 0.4497, 0.2754, 0.8858]], "relaxed_in": "r²SCAN", "starting_structure": "a measured one from the Crystallography Open Database"}, "values": {"band_gap_eV": 2.43, "gap_type": "direct", "valence_top_at": "Γ", "conduction_bottom_at": "Γ", "least_direct_gap_eV": 2.43, "band_gap_with_spin_orbit_eV": 2.43}, "measured": ["Measured: band gap 2.49 eV (single crystal, direct, photocurrent quantum yield spectra).", "Measured: band gap 2.52 eV."], "ground_state": {"method": "r²SCAN", "program": "dft", "energy_above_hull_meV_per_atom": 1, "band_gap_eV": 1.86, "magnetic_order": "none"}, "notes_on_the_results": {"notes": ["Spin–orbit coupling doesn't change the gap in r²SCAN on this structure, and so is taken not to change HSE06's."]}, "run_times": {"this_property": ["HSE06 single point with band energies (22 atoms, 24 k-points, bands at 3 k-points): 43 s on 32 vCPUs (AMD EPYC).", "r²SCAN+SOC single point with band energies (22 atoms, 24 k-points, with a search for the band edges over many further k-points): 2.2 min on 16 vCPUs (AMD EPYC).", "Together these used 58 vCPU-minutes.", "Of these, the runs added for a study of the band edges with spin–orbit coupling (methods run: r²SCAN+SOC) used 35 vCPU-minutes.", "A calculation may also rest on runs that weren't added for it."]}}